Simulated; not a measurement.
{"formula": "Mg2CrWO6", "space_group": "P1", "property": "effective masses", "method": {"name": "r²SCAN+U without spin–orbit coupling or phonons, as the bare bands' conductivity masses, averaged over each edge's carriers at 300 K", "program": "The DFT code and BoltzTraP2 26.3.1"}, "notes": ["A carrier's mass is the harmonic mean over directions.", "The distance to the next band is the least at one k-point, among the states within 0.1 eV of the edge.", "Spin–orbit coupling on its heavy atoms can change the masses markedly.", "The moments are held in their order, which a real crystal may have lost at 300 K. Another order, even of nearly the same energy, can halve or double a heavy mass.", "These masses can depend strongly on the U, and with the same U two codes differed by a quarter in one of our tests. Real carriers in such a crystal may hop as small polarons, which are left out.", "The remaining notes are on the crystal's structure and ground state.", "The gap in r²SCAN+U may be too narrow, but a U on Mo or W can also open a gap in a crystal that is really a metal.", "The magnetic orders were compared without spin–orbit coupling, which is strong on W, and can change which is lowest.", "r²SCAN+U can choose the wrong magnetic order, or give one to a crystal that really has none.", "With a U, an order of the d orbitals can distort a crystal far more than it really does."], "caution": "Some of these results are doubtful; see the notes after them.", "structure": {"cell": {"a": 5.072, "b": 5.123, "c": 5.424, "alpha": 62.14, "beta": 62.71, "gamma": 60.4}, "sites": [["Mg", "1a", 0, 0, 0], ["Mg", "1a", 0.4967, 0.5067, 0.5056], ["Cr", "1a", 0.7886, 0.8001, 0.623], ["W", "1a", 0.2874, 0.3006, 0.1241], ["O", "1a", 0.0689, 0.4156, 0.8451], ["O", "1a", 0.1731, 0.9177, 0.3384], ["O", "1a", 0.4036, 0.6849, 0.8377], ["O", "1a", 0.5516, 0.1864, 0.3415], ["O", "1a", 0.6727, 0.0846, 0.8344], ["O", "1a", 0.9048, 0.5843, 0.333]], "relaxed_in": "r²SCAN+U (U = 1 eV on Cr and 3 eV on W)", "starting_structure": "a calculated one from the Materials Project"}, "values": {"electron_mass_mₑ": 3.4, "electron_masses_by_direction_mₑ": {"at 20° from [01−1]": 1.5, "at 22° from [1−1−1]": 8.1, "at 22° from the normal to the bc plane": 12}, "electron_density_of_states_mass_mₑ": 4.9, "effective_density_of_conduction_states_at_300_K_per_cm3": 2.8e+20, "distance_to_the_next_conduction_band_of_its_spin_eV": 0.17, "hole_mass_mₑ": 3.4, "hole_masses_by_direction_mₑ": {"at 7° from [10−1]": 1.4, "at 12° from the normal to the ac plane": 6.9, "at 9° from [111]": 45}, "hole_density_of_states_mass_mₑ": 5.1, "effective_density_of_valence_states_at_300_K_per_cm3": 2.9e+20, "distance_to_the_next_valence_band_of_its_spin_eV": 1.24}, "ground_state": {"method": "r²SCAN+U", "program": "dft", "energy_above_hull_meV_per_atom": 82, "magnetic_order": "antiferromagnetic"}, "notes_on_the_results": {"notes": ["The magnetic cell is twice as large as the crystal's primitive cell. That folds the bands, so the next band can be the same one, brought from another wavevector.", "The remaining notes are on the crystal's structure and ground state.", "The crystal's relaxation began in space group R3 with 10 atoms in the primitive cell, and didn't keep that symmetry.", "Learned potentials relaxed some other structures of this formula and put them higher, and DFT didn't calculate them, so one may still be lower.", "The lowest calculated mixture of competing phases rests on the fitted energy of W, with which that metal's compounds are usually off by 0.1 eV for each of its atoms, and seldom by over 0.3. Alloys and other metal-rich compounds of W are left out in r²SCAN+U, and one of them might lower the mixture."], "on_the_method": {"known_error": "We have no test on magnets or on bands as narrow as its electrons' and holes', whose masses depend strongly on the functional and the U, and whose real carriers often hop as small polarons."}}, "run_times": {"this_property": ["r²SCAN+U single point with band energies, 5 runs (20 atoms, 192 k-points, spin-polarised): from 41 s (bands at 132 k-points) to 91 s (bands at 320 k-points) on 16 vCPUs (AMD EPYC), summing to 6.2 min.", "BoltzTraP2, band interpolation and Boltzmann transport (20 atoms, 8 bands, 651 irreducible k-points): 13 s on 4 vCPUs (AMD EPYC).", "Together these used 99 vCPU-minutes."]}}